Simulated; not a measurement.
{"title": "SiHCl₃(g) → SiHCl₂* + Cl*, at whichever two nearby dimer atoms give the lowest path (bare Ge and bare Ge) on Ge(001)-2×1", "sort": "dissociative adsorption", "process": "epitaxy on Ge from the vapour, or its doping, pretreatment or contamination", "equation": "SiHCl₃(g) → SiHCl₂* + Cl*", "surface": "Ge(001)-2×1: rows of dimers, eight to a cell. It is clean. The site is whichever two nearby dimer atoms give the lowest path (Ge and Ge), which are bare. In the equation, * marks a group on the surface.", "molecules": ["trichlorosilane"], "series": [{"series": "dissociative adsorption, as the crystal changes (reaction: SiHCl₃(g) → SiHCl₂* + Cl*; face: (001)-2×1; cover of the other sites: none; site: whichever two nearby dimer atoms give the lowest path)", "what_changes": "the crystal", "here": "Ge, at whichever two nearby dimer atoms give the lowest path (bare Ge and bare Ge)"}, {"series": "dissociative adsorption, as the reaction changes (crystal: Ge; face: (001)-2×1; cover of the other sites: none; at whichever two nearby dimer atoms give the lowest path (bare Ge and bare Ge))", "what_changes": "the reaction", "here": "SiHCl₃(g) → SiHCl₂* + Cl*"}, {"series": "dissociative adsorption, as the strain changes (reaction: SiHCl₃(g) → SiHCl₂* + Cl*; crystal: Ge; face: (001)-2×1; cover of the other sites: none; at whichever two nearby dimer atoms give the lowest path (bare Ge and bare Ge))", "what_changes": "the strain", "here": "none"}, {"series": "dissociative adsorption, as the top layers change (reaction: SiHCl₃(g) → SiHCl₂* + Cl*; crystal: Ge; face: (001)-2×1; cover of the other sites: none; site: whichever two nearby dimer atoms give the lowest path)", "what_changes": "the top layers", "here": "the crystal's own, at whichever two nearby dimer atoms give the lowest path (bare Ge and bare Ge)"}], "method": {"slab": "The slab has 7 atomic layers, and was built at the bulk's r²SCAN+rVV10 lattice constants. Its lowest two layers are held, as is the underside's ending of H. The top's reconstruction and cover were chosen, and weren't tested against others. For this record DFT relaxed all but the 64 held atoms of the slab's 144 (Ge₁₁₂H₃₂), in a periodic cell of 16.00 by 16.00 Å at 90° (2.56 nm²) that is 27.5 Å high.", "dft": "Plane-wave PAW DFT in our DFT code, with a cutoff of 510 eV (around which the plane waves fade out), the single k-point (0.25, 0.25), Gaussian smearing of 0.02 eV and a dipole correction. Each gas is one molecule in a box, at the same cutoff. Structures were converged on r²SCAN+rVV10's own forces, to 0.03 eV/Å unless a doubt says otherwise, by our optimiser, in which a learned potential only chooses the next point. Each energy is then a single point with a search for lower electronic states, magnetic ones included. The values in HSE06-D3(BJ), rev-vdW-DF2 and RPBE are such single points on r²SCAN+rVV10's structures, and not those methods' own minima or saddles. RPBE has no dispersion term, so can put a state that dispersion binds, as it does a large adsorbed molecule, far too high.", "search": "Paths were searched with the potential PET-MAD (PET-MAD-S 1.6, learned from r²SCAN without spin), with D3(BJ) added. From 10 choices of reacting atoms it relaxed 112 poses with the bonds half made, tried to climb from 22 of them to saddles, and drove the bonds from 10 other starts, and found 8 paths, repeats included. The choices were of these sorts: the two halves go to the two atoms of one dimer; the two halves go to neighbouring atoms of two dimers in one row; the two halves go to facing atoms of two dimer rows; the two halves go to opposite ends of two neighbouring dimers. 5 of the lowest paths were then tried in DFT. The record gives one that runs downhill from the gas if there is one, and otherwise the lowest, preferring those without side reactions. Each saddle has a negative curvature in DFT, and was followed down on both sides. A lower path, or another reaction altogether, may exist. Any barrier between the gas and the path's start wasn't searched for in DFT.", "zero_point_terms": "They are harmonic, from the vibrations of 11 atoms at and around the reacting bonds, with all the others held. Each is for r²SCAN+rVV10's own states, and needn't suit a method whose value is between others.", "warnings": "The optimiser's points go through the program's interface for dynamics, which can warn of a trajectory's energy whenever the search jumps to an unrelated structure. A real change of electronic state at a given structure shows against its single point, and is then listed as a doubt."}, "known_errors": ["This sort of step missed our check against measurements. Against 3 measured activation energies of hydrides' and HCl's sticking on Si(001) and Ge(001), with zero-point terms added and the lowest of our mechanisms for each, r²SCAN+rVV10 was off by 0.33 eV on average (98% of their mean size), and too low in each. On the same structures the error was 0.26 eV (77%) in HSE06-D3(BJ), 0.21 eV (62%) in rev-vdW-DF2, 0.19 eV (57%) in RPBE. An apparent activation energy of sticking is only a rough measure of the saddle's energy from the gas.", "In 94 random steps of this kind, a second search with two to four times the tries found a path more than 0.1 eV lower, or one with no barrier, in 6, where barriers averaged 1.0 eV. Six slower ones hadn't ended, and neither search can find a mechanism that wasn't among its routes.", "On our structures, mostly of non-metals, VASP's single points repeated 133 of r²SCAN+rVV10's barriers to 0.008 eV on average (1% of their mean size), and 159 reaction energies to 0.012 eV (1%). A finer k-mesh moved such values by under 0.01 eV on average (under 1%), and by 0.17 eV at most.", "Energies are electronic ones, extrapolated to no smearing, with no zero-point, thermal or entropy terms and no spin–orbit coupling. They hold for this slab and coverage, and the slab's size wasn't varied for this case."], "reacting_bonds": {"site_and_mechanism": "the two halves go to the two atoms of one dimer", "bonds_to_form": ["Si145–Ge12", "Cl146–Ge11"], "bonds_to_break": ["Si145–Cl146"]}, "outcome": "One saddle was found on the path.", "values": [{"quantity": "barrier", "definition": "The energy of the saddle less that of the adsorbed complex. The path itself starts 0.03 eV above the latter, and no barrier between those two was calculated.", "eV": {"r²SCAN+rVV10": 0.37, "HSE06-D3(BJ)": 0.42, "rev-vdW-DF2": 0.42, "RPBE": 0.42}, "agreement": "The slab's 3 methods with dispersion span 0.05 eV, or 14% of r²SCAN+rVV10's value.", "zero_point_term_to_add_eV": {"r²SCAN+rVV10": -0.02}}, {"quantity": "saddle's energy from the gas", "definition": "The energy of the saddle less that of the reactants apart. It's negative where the saddle lies below the gas's level.", "eV": {"r²SCAN+rVV10": -0.05, "HSE06-D3(BJ)": -0.17, "rev-vdW-DF2": 0.04, "RPBE": 0.67}, "agreement": "The slab's 3 methods with dispersion disagree on the sign, and span 0.21 eV. RPBE, without dispersion, has the opposite sign to r²SCAN+rVV10.", "zero_point_term_to_add_eV": {"r²SCAN+rVV10": -0.01}}, {"quantity": "reverse barrier", "definition": "The energy of the saddle less that of the path's end.", "eV": {"r²SCAN+rVV10": 1.58, "HSE06-D3(BJ)": 1.67, "rev-vdW-DF2": 1.39, "RPBE": 1.32}, "agreement": "The slab's 3 methods with dispersion span 0.28 eV, or 18% of r²SCAN+rVV10's value.", "zero_point_term_to_add_eV": {"r²SCAN+rVV10": -0.02}}, {"quantity": "largest rise", "definition": "Each method's own largest rise from one state to a later one, between the reactants and the products, among the states that it calculated. In r²SCAN+rVV10 it's from the adsorbed complex to the saddle.", "eV": {"r²SCAN+rVV10": 0.37, "HSE06-D3(BJ)": 0.42, "rev-vdW-DF2": 0.42, "RPBE": 0.67}, "agreement": "The slab's 3 methods with dispersion span 0.05 eV, or 14% of r²SCAN+rVV10's value.", "zero_point_term_to_add_eV": {"r²SCAN+rVV10": -0.02}}, {"quantity": "adsorption energy", "definition": "The energy of the adsorbed complex less that of the reactants apart. It's negative where the gas binds, before it reacts. Only places near the reacting sites were searched.", "eV": {"r²SCAN+rVV10": -0.42, "HSE06-D3(BJ)": -0.59, "rev-vdW-DF2": -0.38, "RPBE": 0.25}, "agreement": "The slab's 3 methods with dispersion agree on the sign, and span 0.21 eV, or 50% of r²SCAN+rVV10's value. RPBE, without dispersion, has the opposite sign to r²SCAN+rVV10.", "zero_point_term_to_add_eV": {"r²SCAN+rVV10": 0.01}}, {"quantity": "reaction energy", "definition": "The energy of the path's end less that of the reactants apart. It's negative where the step releases energy. The product is the minimum in which this path ends, and may not be the lowest.", "eV": {"r²SCAN+rVV10": -1.63, "HSE06-D3(BJ)": -1.84, "rev-vdW-DF2": -1.36, "RPBE": -0.65}, "agreement": "The slab's 3 methods with dispersion agree on the sign, and span 0.48 eV, or 29% of r²SCAN+rVV10's value. RPBE, without dispersion, has the same sign as r²SCAN+rVV10.", "zero_point_term_to_add_eV": {"r²SCAN+rVV10": 0.01}}], "rate_constants": {"about": "log₁₀ of rates in s⁻¹ over one saddle at one site, by harmonic transition-state theory. Each takes its method's energies, and r²SCAN+rVV10's quantum vibrations of the atoms that the zero-point terms cover, with those under 50 cm⁻¹ raised to that. The spread is that of the methods with dispersion. It isn't the whole error, since tunnelling, other paths, anharmonic motion and the other atoms' entropy are left out. None is given where a barrier is too low for the theory, or from a molecule that the method binds by under 3kT. They haven't been checked against measurements, and aren't rates of growth or etching.", "tables": [{"of": "From the gas over the saddle. It's for a free site and an ideal gas at 1 Torr, and holds while adsorbed molecules mostly desorb again. None is given where they would mostly fill the site.", "rates": [{"celsius": 300, "log10_per_second": {"r²SCAN+rVV10": 0.7, "HSE06-D3(BJ)": 1.8, "rev-vdW-DF2": -0.1, "RPBE": -5.6}, "spread_in_decades": 1.9}, {"celsius": 400, "log10_per_second": {"r²SCAN+rVV10": 0.7, "HSE06-D3(BJ)": 1.6, "rev-vdW-DF2": 0.1, "RPBE": -4.6}, "spread_in_decades": 1.5}, {"celsius": 500, "log10_per_second": {"r²SCAN+rVV10": 0.8, "HSE06-D3(BJ)": 1.6, "rev-vdW-DF2": 0.2, "RPBE": -3.9}, "spread_in_decades": 1.4}]}, {"of": "From the adsorbed complex over the saddle. The molecule can desorb instead, so this doesn't rank gases by how readily they react.", "rates": [{"celsius": 300, "log10_per_second": {"r²SCAN+rVV10": 8.4, "HSE06-D3(BJ)": 8.0, "rev-vdW-DF2": 8.0, "RPBE": null}, "spread_in_decades": 0.4}, {"celsius": 400, "log10_per_second": {"r²SCAN+rVV10": 8.8, "HSE06-D3(BJ)": 8.5, "rev-vdW-DF2": 8.5, "RPBE": null}, "spread_in_decades": 0.3}, {"celsius": 500, "log10_per_second": {"r²SCAN+rVV10": 9.2, "HSE06-D3(BJ)": 8.9, "rev-vdW-DF2": 8.9, "RPBE": null}, "spread_in_decades": 0.3}]}, {"of": "Backwards from the path's end over the saddle.", "rates": [{"celsius": 300, "log10_per_second": {"r²SCAN+rVV10": -1.6, "HSE06-D3(BJ)": -2.4, "rev-vdW-DF2": 0.0, "RPBE": 0.7}, "spread_in_decades": 2.4}, {"celsius": 400, "log10_per_second": {"r²SCAN+rVV10": 0.5, "HSE06-D3(BJ)": -0.2, "rev-vdW-DF2": 1.8, "RPBE": 2.4}, "spread_in_decades": 2.0}, {"celsius": 500, "log10_per_second": {"r²SCAN+rVV10": 2.0, "HSE06-D3(BJ)": 1.4, "rev-vdW-DF2": 3.2, "RPBE": 3.6}, "spread_in_decades": 1.8}]}]}, "notes": ["A separate search over sites and conformers found no product of this equation alone that lies more than 0.05 eV below this path's."], "states": {"about": "All of these are r²SCAN+rVV10's, unless a key names another method. An atom's number is its place in the cell, and a bonded neighbour is any atom within about 1.3 times the sum of the covalent radii, which at a saddle can be a mere contact. Energies count from the surface before the step, with any arriving gas far away. An imaginary wavenumber is from DFT's curvature along a direction that the optimiser's model gave, so its size is a lower limit. Stiff vibrations are the harmonic ones above 1300 cm⁻¹, of the atoms around the reacting bonds alone. Bader's charges are left out where their basins were doubtful, and on a slab with covalent bonds between like atoms, where their signs can mislead. Löwdin's are on another scale, and are too positive by the electrons that their orbitals miss, as their mean shows. A slab's gap and edges are those of the whole thin slab at its k-points, surface states and underside included, so they aren't the material's own. Those points omit Γ, so they can overstate even the slab's gap, and serve only to compare states. Where a molecule has no bound empty level, its LUMO is a state of its box. The dipole is the whole cell's, and is positive where its positive end is on top.", "in_order": [{"state": "the surface before the step", "is": "a minimum", "bonded_neighbours_Å": {"Ge11": "Ge27 2.44, Ge23 2.44, Ge12 2.53", "Ge12": "Ge24 2.53, Ge28 2.53, Ge11 2.53"}, "loewdin_charges_e": {"Ge11": 0.2, "Ge12": -0.09, "mean of all atoms": 0.03}, "gap_eV": {"r²SCAN+rVV10": 0.72, "HSE06-D3(BJ)": 1.07}, "band_edges_from_the_vacuum_eV": {"r²SCAN+rVV10": {"highest_filled": -5.14, "lowest_empty": -4.41}, "HSE06-D3(BJ)": {"highest_filled": -5.23, "lowest_empty": -4.15}}, "dipole_e_Å": -0.1}, {"state": "the arriving gas", "is": "a molecule of SiHCl₃", "lengths_Å": {"Si145–Cl146": 2.03}, "stiff_vibrations_per_cm": [2303], "bonded_neighbours_Å": {"Si145": "H149 1.47, Cl148 2.03, Cl146 2.03, Cl147 2.03", "Cl146": "Si145 2.03"}, "loewdin_charges_e": {"Si145": 1.09, "Cl146": -0.22, "mean of all atoms": 0.07}, "homo_lumo_gap_eV": {"r²SCAN+rVV10": 7.45, "HSE06-D3(BJ)": 8.21}}, {"state": "the adsorbed complex", "is": "a minimum off the path, the lowest that was found with the gas whole, which may lie at another site", "energy_eV": -0.42, "lengths_Å": {"Si145–Cl146": 2.03, "Cl147–Ge6": 3.15, "H149–Ge10": 3.12}, "stiff_vibrations_per_cm": [2294], "bonded_neighbours_Å": {"Ge6": "Ge22 2.45, Ge18 2.45, Ge5 2.55", "Ge10": "Ge9 2.52, Ge26 2.52, Ge22 2.53", "Si145": "H149 1.47, Cl148 2.02, Cl146 2.03, Cl147 2.05", "Cl146": "Si145 2.03", "Cl147": "Si145 2.05", "H149": "Si145 1.47"}, "loewdin_charges_e": {"Ge6": 0.19, "Ge10": -0.12, "Si145": 1.07, "Cl146": -0.19, "Cl147": -0.18, "H149": -0.08, "mean of all atoms": 0.03}, "gap_eV": {"r²SCAN+rVV10": 0.73, "HSE06-D3(BJ)": 1.08}, "dipole_e_Å": 0.02}, {"state": "the path's start", "is": "a minimum", "energy_eV": -0.39, "lengths_Å": {"Si145–Ge12": 4.0, "Cl146–Ge11": 2.91, "Si145–Cl146": 2.06}}, {"state": "the saddle", "is": "a saddle", "energy_eV": -0.05, "lengths_Å": {"Si145–Ge12": 2.74, "Cl146–Ge11": 2.56, "Si145–Cl146": 2.18}, "angles_deg": {"Cl146–Si145–Ge12": 84, "Si145–Cl146–Ge11": 100}, "imaginary_wavenumber_per_cm": 42, "stiff_vibrations_per_cm": [2079], "bonded_neighbours_Å": {"Ge11": "Ge23 2.45, Ge27 2.45, Ge12 2.50, Cl146 2.56", "Ge12": "Ge24 2.47, Ge28 2.48, Ge11 2.50, Si145 2.74", "Si145": "H149 1.49, Cl147 2.06, Cl148 2.09, Cl146 2.18, Ge12 2.74", "Cl146": "Si145 2.18, Ge11 2.56"}, "loewdin_charges_e": {"Ge11": 0.2, "Ge12": -0.09, "Si145": 0.94, "Cl146": -0.12, "mean of all atoms": 0.03}, "gap_eV": {"r²SCAN+rVV10": 0.78, "HSE06-D3(BJ)": 1.13}, "dipole_e_Å": -0.46}, {"state": "the path's end", "is": "a minimum", "energy_eV": -1.63, "lengths_Å": {"Si145–Ge12": 2.36, "Cl146–Ge11": 2.2, "Si145–Cl146": 4.04}, "stiff_vibrations_per_cm": [2240], "bonded_neighbours_Å": {"Ge11": "Cl146 2.20, Ge27 2.47, Ge23 2.47, Ge12 2.51", "Ge12": "Si145 2.36, Ge28 2.45, Ge24 2.45, Ge11 2.51", "Si145": "H149 1.48, Cl148 2.06, Cl147 2.07, Ge12 2.36", "Cl146": "Ge11 2.20"}, "loewdin_charges_e": {"Ge11": 0.3, "Ge12": -0.05, "Si145": 0.83, "Cl146": -0.27, "mean of all atoms": 0.03}, "gap_eV": {"r²SCAN+rVV10": 0.77, "HSE06-D3(BJ)": 1.13}, "dipole_e_Å": -0.31}]}, "structures": {"about": "Positions in Å of the reacting groups and the atoms that hold them, with the vacuum along +z. The slab is periodic in its plane, so two bonded atoms may be printed a cell apart. The minima and saddles are r²SCAN+rVV10's.", "the path's start": "Ge11 8.95 8.00 14.94; Ge12 11.38 8.01 15.75; Ge23 8.10 5.87 14.10; Ge24 11.90 6.14 14.13; Ge27 8.09 10.14 14.11; Ge28 11.90 9.88 14.13; Si145 8.88 6.93 18.68; Cl146 7.53 7.92 17.49; Cl147 9.94 8.30 19.72; Cl148 7.84 5.73 19.94; H149 9.76 6.13 17.81", "the saddle": "Ge11 8.85 7.99 14.96; Ge12 11.29 8.00 15.48; Ge23 8.07 5.83 14.10; Ge24 11.92 6.07 14.06; Ge27 8.08 10.17 14.12; Ge28 11.92 9.95 14.10; Si145 10.67 7.10 17.99; Cl146 8.68 7.85 17.51; Cl147 11.96 8.48 18.80; Cl148 10.03 6.15 19.74; H149 11.08 5.87 17.25", "the path's end": "Ge11 8.68 8.01 15.21; Ge12 11.18 8.01 15.27; Ge23 8.10 5.87 14.12; Ge24 11.92 6.01 14.06; Ge27 8.10 10.14 14.11; Ge28 11.90 9.99 14.01; Si145 12.11 8.29 17.42; Cl146 8.09 8.01 17.33; Cl147 14.16 8.07 17.27; Cl148 11.72 10.21 18.05; H149 11.66 7.37 18.49"}, "run_times": ["relaxations with the learned potential PET-MAD and D3(BJ) (144 atoms): 27 s on 8 vCPUs (AMD EPYC).", "r²SCAN+rVV10 relaxation in our DFT code, with the learned potential PET-MAD choosing the steps, 8 runs (144 to 149 atoms): 70 to 1,701 s each on 16 vCPUs (AMD EPYC, Intel Xeon).", "r²SCAN+rVV10 single point in our DFT code, with a search for lower electronic states, 11 runs (144 to 149 atoms): 153 to 851 s each on 16 vCPUs (AMD EPYC, Intel Xeon, Intel Xeon Platinum 8488C).", "search for the step's paths with the learned potential PET-MAD and D3(BJ) (149 atoms): 3,473 s on 16 vCPUs (AMD EPYC).", "r²SCAN+rVV10 relaxation of a molecule in our DFT code, with the learned potential PET-MAD choosing the steps (5 atoms): 15 s on 8 vCPUs (AMD EPYC).", "r²SCAN+rVV10 single point of a molecule in our DFT code, with a search for lower electronic states (5 atoms): 18 s on 8 vCPUs (AMD EPYC).", "r²SCAN+rVV10 search for saddles and their ends in our DFT code, with the learned potential PET-MAD choosing the steps (149 atoms): 4,891 s on 16 vCPUs (AMD EPYC).", "rev-vdW-DF2 single point of a molecule in our DFT code, with a search for lower electronic states (5 atoms): 12 s on 8 vCPUs (AMD EPYC).", "RPBE single point of a molecule in our DFT code, with a search for lower electronic states (5 atoms): 7 s on 8 vCPUs (AMD EPYC).", "HSE06-D3(BJ) single point of a molecule in our DFT code, with a search for lower electronic states (5 atoms): 16 s on 8 vCPUs (AMD EPYC).", "rev-vdW-DF2 single point in our DFT code, with a search for lower electronic states (144 atoms): 159 s on 16 vCPUs (AMD EPYC).", "RPBE single point in our DFT code, with a search for lower electronic states (144 atoms): 130 s on 16 vCPUs (AMD EPYC).", "HSE06-D3(BJ) single point in our DFT code, with a search for lower electronic states (144 atoms): 44 s on one H200.", "rev-vdW-DF2 single points on 3 structures in our DFT code, with a search for lower electronic states (149 atoms): 822 s on 16 vCPUs (AMD EPYC).", "RPBE single points on 3 structures in our DFT code, with a search for lower electronic states (149 atoms): 1,435 s on 16 vCPUs (AMD EPYC).", "HSE06-D3(BJ) single points on 3 structures in our DFT code, with a search for lower electronic states (149 atoms): 126 s on one H200.", "r²SCAN+rVV10 force constants by finite differences in our DFT code, 4 runs (144 to 149 atoms): 1,263 to 3,003 s each on 16 vCPUs (AMD EPYC).", "r²SCAN+rVV10 force constants by finite differences in our DFT code (5 atoms): 65 s on 8 vCPUs (AMD EPYC).", "search for the lowest product with the learned potential PET-MAD and D3(BJ) (149 atoms): 399 s on 16 vCPUs (AMD EPYC)."]}